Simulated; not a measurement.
{"material": "amorphous SiO₂/largely crystalline HfO₂ with an oxide layer of 75% Sn and 25% W", "family": "dipole layers between amorphous silica and largely crystalline hafnia", "design": {"dopant": "Sn", "codopant": "W", "share": 25}, "added_cations_1e14_per_cm2": {"Sn": 5.44, "W": 1.81}, "method": "Learned potentials made this structure. NEP89 quenched the two films, and PET-MAD relaxed them, and then, with every mass set to 25 u, melted the middle of the stack at 5000 K, held it at 3200 K for 4.5 ps, cooled it to 1400 K in 9 ps and then to 100 K, and relaxed it. r²SCAN at 500 eV (PAW, Γ point, dipole correction) then relaxed it for up to 12 steps, towards 0.12 eV/Å. Atoms tagged 0 stayed where the potentials put them, and those tagged 2 moved as one body. The undoped stacks' and crystalline oxides' values were calculated beforehand in the DFT code, with the same PAW files. A threshold shift is the vacuum step of a blank, which is the same stack with a layer of HfO₂, less this stack's.", "check_against_measurements": "This method missed its check: for six elements, differences between mean shifts were 0.32 V off, where 0.25 was allowed and predicting no change gives 0.44. That supports a large change's direction, and not its size. The other quantities are unchecked. No measured shift was compared for Sn. No measured shift was compared for W.", "limits": "There is no silicon channel, gate metal or fixed charge, and the layer was put at the interface by hand. The potentials have no explicit long-range electrostatics. PET-MAD's energies favour large dipoles more than r²SCAN's do, so it probably exaggerates differences between layers. The slab's free faces can set its gap. The melt's height is fixed by an assumed volume for each oxide, which the added thickness mostly repeats.", "note": "This is one small glass. Its step scatters from glass to glass by 0.6 to 1.2 V, depending on the layer, so only the mean of many is a prediction. A state's shares are as the DFT code divides it among the atoms, and another division would give other shares.", "zero_of_the_shifts": "The blank only adds HfO₂ to HfO₂, which should shift nothing, yet its vacuum step lies 0.26 ± 0.05 V from that of the stack with no layer, for an unknown cause. So the zero of these shifts is unsure by about that much, and those from the blank were mostly more negative than the measured ones. This layer's mean shift is negative from the blank and positive from the stack with no layer, so the calculation doesn't show which way it moves a threshold.", "threshold_shift_of_all_cells_V": {"mean": -0.111, "standard_error": 0.076, "cells": 116, "mean_from_the_stack_with_no_layer": 0.153}, "left_out_of_the_mean_because": "the gap was under 0.2 eV", "r2SCAN": {"vacuum_step_hafnia_less_silica_eV": -3.547, "slab_gap_eV": 0.051, "highest_filled_state_shares": {"O": 0.87, "Si": 0.03, "Hf": 0.01, "W": 0.0, "Sn": 0.09}, "lowest_empty_state_shares": {"O": 0.61, "Si": 0.02, "Hf": 0.03, "W": 0.0, "Sn": 0.34}, "threshold_shift_V": 2.182, "largest_force_left_eV_per_angstrom": 0.627, "dopants": {"Sn": {"effective_coordination_number": 5.11, "oxygen_bond_angstrom": 2.038, "share_of_its_oxygens_on_Si": 0.44, "share_of_its_oxygens_on_Hf": 0.52}, "W": {"effective_coordination_number": 3.74, "oxygen_bond_angstrom": 1.786, "share_of_its_oxygens_on_Si": 0.38, "share_of_its_oxygens_on_Hf": 0.25}}, "Si_O_Si_bridges": 42, "oxygens_on_one_Si": 13, "O_O_bonds": 0}, "structure_from_the_learned_potentials": {"cell_angstrom": [10.5, 10.5, 30.0], "elements": "O O O O O Si Si O Si Si Si Si O O O O O O Si O O O Si O Si Si O Si Si O O O O O O Si O O O O Si O O O O Si Si Si O O O Si Si Si O O O O O O O Si O O O Si O O Si Si O O Hf O O O Hf Hf O O O O Hf O O Hf O O Hf O Hf O O O Hf O O O O O Hf Hf O O O O O O O Hf O O O O O O O Hf Hf Hf Hf O O O O O Hf O O Hf Hf O O Hf Hf O O Hf Hf O Hf Hf O O O O O W W Sn O O Sn O O Sn Sn O O O Sn Sn O O O O O O O O", "tags": "00011101110100101100001110110011101000110001010010101100001001111000111112211211212111211122221112222112222221121112112221112222221211211211122111111111111111111111111111", "positions_angstrom": [[0.65, 7.372, 8.815], [7.923, 1.244, 9.043], [8.606, 9.774, 6.03], [1.836, 4.989, 11.201], [3.073, 8.928, 9.363], [8.048, 6.161, 10.077], [7.054, 9.508, 6.473], [6.917, 6.32, 11.304], [8.13, 2.984, 9.61], [6.803, 5.708, 12.774], [3.577, 5.791, 7.405], [0.346, 0.646, 14.418], [9.646, 9.429, 8.338], [1.666, 3.479, 5.478], [9.049, 7.45, 10.321], [0.365, 2.667, 7.576], [0.198, 4.366, 13.242], [3.48, 7.014, 11.027], [6.63, 6.561, 7.208], [2.725, 1.775, 7.1], [2.504, 6.864, 6.806], [7.392, 6.573, 8.653], [3.424, 1.097, 14.597], [6.013, 4.016, 15.91], [5.402, 3.476, 11.277], [6.426, 0.661, 8.781], [5.46, 0.486, 10.024], [9.195, 4.243, 13.877], [10.016, 9.482, 6.77], [9.395, 3.806, 5.706], [9.067, 2.319, 10.893], [8.652, 4.681, 10.149], [1.826, 1.364, 14.448], [0.58, 0.2, 6.587], [4.676, 2.225, 11.909], [1.262, 1.297, 7.59], [8.175, 3.65, 8.019], [7.003, 2.709, 5.779], [6.603, 3.21, 10.276], [4.401, 4.571, 10.677], [0.353, 3.848, 6.43], [1.536, 0.612, 9.018], [5.041, 6.431, 7.497], [2.732, 9.879, 11.454], [3.737, 4.37, 6.66], [3.742, 8.624, 10.88], [5.783, 1.675, 6.088], [3.136, 2.977, 6.094], [8.256, 5.497, 13.405], [4.432, 2.27, 5.361], [5.151, 8.907, 11.583], [7.929, 3.869, 6.432], [3.152, 5.546, 10.417], [8.704, 1.668, 12.34], [6.676, 9.743, 8.046], [6.801, 7.912, 6.303], [5.627, 1.62, 7.723], [6.175, 0.134, 5.647], [5.735, 6.324, 13.903], [0.434, 5.36, 7.046], [0.163, 8.031, 6.353], [10.089, 8.375, 9.509], [0.477, 9.261, 10.52], [5.928, 4.272, 12.718], [0.875, 9.552, 14.423], [0.928, 6.899, 7.259], [2.892, 5.455, 8.837], [7.207, 5.324, 6.321], [1.897, 9.904, 10.03], [1.531, 5.135, 12.772], [1.181, 6.745, 13.024], [8.462, 2.919, 13.363], [7.138, 8.236, 18.144], [1.628, 0.242, 22.626], [10.372, 8.347, 24.636], [7.641, 5.95, 18.357], [1.381, 4.792, 20.57], [3.375, 1.659, 23.109], [3.971, 8.385, 16.625], [4.914, 1.251, 18.696], [6.877, 0.289, 24.58], [2.292, 0.813, 18.541], [10.373, 6.907, 23.112], [9.267, 4.208, 15.471], [7.417, 4.23, 20.506], [8.535, 2.627, 20.138], [5.124, 8.022, 22.822], [2.241, 8.449, 18.325], [1.854, 8.017, 20.264], [3.512, 1.527, 21.0], [5.125, 9.495, 24.211], [8.636, 5.494, 22.626], [3.375, 0.29, 24.582], [8.622, 8.02, 22.824], [1.619, 0.756, 20.412], [8.188, 9.414, 17.101], [9.689, 7.464, 14.75], [6.871, 8.348, 24.639], [5.124, 2.773, 22.819], [6.876, 5.538, 24.581], [5.125, 4.245, 24.209], [3.587, 2.819, 19.256], [1.78, 6.02, 19.024], [10.378, 5.538, 24.586], [3.375, 5.54, 24.584], [3.376, 8.35, 24.636], [8.636, 0.242, 22.626], [1.627, 5.492, 22.627], [10.377, 0.288, 24.584], [8.535, 5.924, 20.361], [6.879, 9.455, 20.904], [8.625, 2.771, 22.824], [4.607, 6.467, 18.647], [10.187, 1.506, 21.018], [3.432, 4.303, 20.694], [1.624, 8.02, 22.825], [5.386, 4.103, 19.015], [2.909, 6.734, 17.468], [3.373, 6.91, 23.111], [6.872, 6.909, 23.112], [1.625, 9.495, 24.211], [10.015, 0.961, 15.768], [9.903, 4.275, 20.283], [3.635, 3.283, 17.318], [5.13, 0.246, 22.626], [10.377, 3.098, 24.633], [8.625, 9.494, 24.211], [6.873, 3.099, 24.635], [1.628, 2.77, 22.822], [1.627, 4.244, 24.211], [8.82, 9.792, 20.616], [3.377, 3.098, 24.636], [3.432, 7.91, 14.158], [5.875, 5.352, 17.421], [6.874, 1.661, 23.11], [0.099, 6.697, 20.996], [1.471, 6.907, 16.0], [8.628, 4.244, 24.21], [5.053, 5.521, 20.479], [6.843, 1.592, 20.978], [5.362, 0.11, 20.491], [10.376, 1.657, 23.109], [5.126, 5.495, 22.625], [1.594, 2.923, 19.744], [0.436, 9.497, 20.455], [6.802, 1.271, 16.296], [8.571, 0.583, 19.158], [4.944, 7.805, 15.053], [0.842, 7.729, 14.525], [5.458, 0.364, 11.998], [8.624, 8.018, 19.598], [6.732, 6.66, 21.023], [9.667, 4.595, 17.36], [3.834, 0.583, 16.159], [3.37, 6.86, 21.051], [8.532, 0.893, 17.106], [5.155, 2.174, 16.659], [5.45, 9.301, 18.73], [8.758, 2.802, 18.053], [3.186, 9.604, 20.429], [3.65, 9.964, 17.931], [4.586, 4.498, 14.46], [7.39, 0.727, 12.391], [4.261, 2.528, 14.74], [2.839, 4.76, 13.626], [5.938, 9.088, 14.559], [4.166, 0.197, 13.546], [10.02, 0.91, 13.05], [4.164, 5.833, 16.024], [6.314, 7.201, 16.566]]}, "structure_after_r2SCAN": {"cell_angstrom": [10.5, 10.5, 30.0], "elements": "O O O O O Si Si O Si Si Si Si O O O O O O Si O O O Si O Si Si O Si Si O O O O O O Si O O O O Si O O O O Si Si Si O O O Si Si Si O O O O O O O Si O O O Si O O Si Si O O Hf O O O Hf Hf O O O O Hf O O Hf O O Hf O Hf O O O Hf O O O O O Hf Hf O O O O O O O Hf O O O O O O O Hf Hf Hf Hf O O O O O Hf O O Hf Hf O O Hf Hf O O Hf Hf O Hf Hf O O O O O W W Sn O O Sn O O Sn Sn O O O Sn Sn O O O O O O O O", "tags": "00011101110100101100001110110011101000110001010010101100001001111000111112211211212111211122221112222112222221121112112221112222221211211211122111111111111111111111111111", "positions_angstrom": [[0.65, 7.372, 8.815], [7.923, 1.244, 9.043], [8.606, 9.774, 6.03], [1.805, 5.086, 11.182], [3.104, 8.952, 9.363], [8.083, 6.207, 10.046], [7.054, 9.508, 6.473], [6.931, 6.393, 11.229], [8.119, 3.08, 9.607], [6.847, 5.8, 12.688], [3.577, 5.791, 7.405], [0.419, 0.826, 14.351], [9.646, 9.429, 8.338], [1.666, 3.479, 5.478], [9.076, 7.475, 10.33], [0.365, 2.667, 7.576], [0.232, 4.502, 13.242], [3.487, 7.053, 11.043], [6.63, 6.561, 7.208], [2.725, 1.775, 7.1], [2.504, 6.864, 6.806], [7.392, 6.573, 8.653], [3.486, 1.33, 14.482], [6.136, 4.275, 15.698], [5.402, 3.524, 11.254], [6.426, 0.661, 8.781], [5.497, 0.534, 10.046], [9.233, 4.389, 13.832], [10.016, 9.482, 6.77], [9.395, 3.806, 5.706], [9.014, 2.373, 10.888], [8.668, 4.714, 10.139], [1.887, 1.542, 14.338], [0.58, 0.2, 6.587], [4.73, 2.266, 11.912], [1.262, 1.297, 7.59], [8.175, 3.65, 8.019], [7.003, 2.709, 5.779], [6.584, 3.291, 10.228], [4.361, 4.608, 10.728], [0.353, 3.848, 6.43], [1.536, 0.612, 9.018], [5.041, 6.431, 7.497], [2.743, 9.903, 11.461], [3.737, 4.37, 6.66], [3.758, 8.662, 10.881], [5.783, 1.675, 6.088], [3.136, 2.977, 6.094], [8.29, 5.622, 13.356], [4.432, 2.27, 5.361], [5.175, 8.942, 11.571], [7.929, 3.869, 6.432], [3.144, 5.603, 10.405], [8.704, 1.756, 12.355], [6.676, 9.743, 8.046], [6.801, 7.912, 6.303], [5.627, 1.62, 7.723], [6.175, 0.134, 5.647], [5.796, 6.484, 13.774], [0.434, 5.36, 7.046], [0.163, 8.031, 6.353], [10.115, 8.393, 9.504], [0.507, 9.262, 10.524], [5.972, 4.366, 12.674], [0.864, 9.711, 14.433], [0.928, 6.899, 7.259], [2.892, 5.455, 8.837], [7.207, 5.324, 6.321], [1.92, 9.915, 10.025], [1.523, 5.312, 12.734], [1.1, 6.921, 12.963], [8.521, 3.032, 13.385], [7.227, 8.521, 17.896], [1.865, 0.681, 22.404], [10.609, 8.786, 24.414], [7.952, 6.056, 18.051], [1.637, 5.205, 20.317], [3.612, 2.097, 22.888], [4.154, 8.705, 16.412], [5.162, 1.651, 18.513], [7.113, 0.727, 24.359], [2.499, 1.209, 18.344], [10.61, 7.346, 22.891], [9.324, 4.399, 15.454], [7.889, 4.564, 20.422], [8.713, 2.881, 19.973], [5.36, 8.46, 22.6], [2.369, 8.848, 18.093], [2.041, 8.457, 20.046], [3.752, 1.932, 20.781], [5.361, 9.934, 23.989], [8.872, 5.932, 22.405], [3.611, 0.728, 24.36], [8.858, 8.458, 22.603], [1.834, 1.224, 20.191], [8.254, 9.67, 16.843], [9.618, 7.592, 14.803], [7.107, 8.786, 24.417], [5.361, 3.212, 22.597], [7.113, 5.976, 24.36], [5.361, 4.683, 23.988], [3.907, 3.264, 19.116], [2.005, 6.457, 18.841], [10.614, 5.977, 24.364], [3.611, 5.978, 24.362], [3.612, 8.788, 24.415], [8.872, 0.68, 22.405], [1.864, 5.93, 22.405], [10.613, 0.726, 24.362], [8.781, 6.305, 20.192], [7.055, 9.808, 20.727], [8.862, 3.209, 22.602], [4.77, 6.84, 18.411], [10.465, 2.106, 20.791], [3.622, 4.762, 20.532], [1.861, 8.459, 22.604], [5.676, 4.538, 19.007], [3.068, 7.118, 17.225], [3.61, 7.348, 22.89], [7.109, 7.347, 22.891], [1.862, 9.933, 23.99], [10.164, 1.236, 15.722], [10.182, 4.845, 19.317], [3.982, 3.762, 17.191], [5.366, 0.684, 22.404], [10.613, 3.536, 24.412], [8.862, 9.932, 23.99], [7.11, 3.538, 24.413], [1.864, 3.209, 22.6], [1.864, 4.682, 23.989], [8.987, 9.996, 20.416], [3.614, 3.537, 24.414], [3.579, 8.091, 13.953], [5.947, 5.571, 17.227], [7.11, 2.099, 22.889], [0.274, 7.055, 20.788], [1.527, 7.107, 15.873], [8.865, 4.682, 23.989], [5.182, 6.051, 20.288], [7.058, 1.962, 20.736], [5.548, 0.474, 20.277], [10.613, 2.096, 22.888], [5.362, 5.933, 22.403], [1.876, 3.356, 19.527], [0.635, 9.931, 20.29], [6.943, 1.522, 16.051], [8.826, 0.806, 18.971], [5.075, 8.034, 14.83], [0.743, 7.891, 14.458], [5.496, 0.388, 12.003], [8.78, 8.306, 19.312], [6.944, 7.033, 20.74], [9.481, 4.794, 17.35], [3.939, 0.912, 16.068], [3.572, 7.333, 20.829], [8.619, 1.12, 16.93], [5.312, 2.442, 16.439], [5.635, 9.664, 18.516], [8.723, 3.031, 17.89], [3.41, 10.016, 20.153], [3.807, 10.295, 17.773], [4.616, 4.735, 14.311], [7.404, 0.822, 12.449], [4.291, 2.778, 14.608], [2.819, 5.014, 13.632], [6.113, 9.26, 14.277], [4.211, 0.315, 13.548], [10.048, 1.023, 13.014], [4.286, 6.117, 15.865], [6.487, 7.392, 16.396]]}, "run_times": ["melt and quench of 2 cells with the learned potential PET-MAD, 64 runs (170 atoms): 2,104 to 5,144 s each on 4 vCPUs (AMD EPYC, Intel Xeon).", "r²SCAN relaxation, 128 runs (170 atoms): 124 to 938 s each on 16 vCPUs (AMD EPYC, Intel Xeon).", "HSE06 single point, 3 runs (170 atoms): 432 to 1,078 s each on 16 vCPUs (AMD EPYC, Intel Xeon)."]}